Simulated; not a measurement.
{"formula": "YNbPt2Sn2", "space_group": "Pmn2_1", "property": "electronic permittivity and Born charges", "method": {"name": "HSE06 perturbation theory, with the ions held, on the structure from r²SCAN", "program": "dft", "known_error": "In our tests of HSE06 on 19 crystals without moments, the electronic permittivity was typically 2% from the measured one, and at worst 35% too low."}, "notes": ["The indices and the reflectance, at normal incidence, hold well below the gap and above the vibrations, and the polarisability is by Clausius and Mossotti's relation. A single permittivity is a mean over directions, and the single index and the reflectance follow from the mean electronic permittivity. The principal indices are listed lowest first, and the birefringence is their spread.", "Tensors have x along a and y in the plane of a and b, and a Born tensor is that of the atom at its site's listed position, with a row for each direction of the field. An element's sites are numbered in the structure's order.", "The structure's stability wasn't tested in HSE06.", "The values leave out spin–orbit coupling.", "The remaining notes are on the crystal's structure and ground state.", "In an intermetallic compound, boride, carbide or silicide of a transition metal, the gap in r²SCAN can be too wide as well as too narrow."], "caution": "Some of these results are doubtful; see the notes after them.", "structure": {"cell": {"a": 4.521, "b": 9.077, "c": 6.426}, "sites": [["Y", "2a", 0, 0.1232, 0], ["Nb", "2a", 0, 0.6225, 0.0083], ["Pt", "2a", 0, 0.3892, 0.2689], ["Pt", "2a", 0, 0.8545, 0.2358], ["Sn", "2a", 0, 0.1292, 0.4931], ["Sn", "2a", 0, 0.6243, 0.5191]], "relaxed_in": "r²SCAN", "starting_structure": "a calculated one from the Open Quantum Materials Database"}, "values": {"electronic_permittivity": 16.8, "refractive_index": 4.1, "principal_refractive_indices": [4.079, 4.105, 4.105], "birefringence": 0.027, "reflectance_below_the_gap": 0.369, "electronic_polarisability_Å3_per_formula_unit": 26.4, "electronic_permittivity_tensor": [[16.9, 0, 0], [0, 16.6, 0], [0, 0, 16.8]], "born_charges_e": [{"site": "Y", "mean": 2.43, "tensor": [[2.19, 0, 0], [0, 2.87, -0.36], [0, -0.01, 2.23]]}, {"site": "Nb", "mean": 2.48, "tensor": [[3.06, 0, 0], [0, 1.76, 0.19], [0, -0.12, 2.62]]}, {"site": "Pt1", "mean": -4.29, "tensor": [[-4.31, 0, 0], [0, -4.05, 0.67], [0, 0.3, -4.51]]}, {"site": "Pt2", "mean": -3.42, "tensor": [[-3.6, 0, 0], [0, -3.45, -0.32], [0, -0.03, -3.22]]}, {"site": "Sn1", "mean": 1.3, "tensor": [[1.53, 0, 0], [0, 1.2, 0.16], [0, 0.01, 1.17]]}, {"site": "Sn2", "mean": 1.51, "tensor": [[1.13, 0, 0], [0, 1.67, -0.27], [0, -0.24, 1.72]]}]}, "ground_state": {"method": "r²SCAN", "program": "dft", "energy_above_hull_meV_per_atom": 0, "magnetic_order": "none"}, "notes_on_the_results": {"notes": ["Where the gap without exact exchange is narrow or closed, as it is here, HSE06's electronic permittivity can be far off."]}, "run_times": {"this_property": ["HSE06 single point (12 atoms, 36 k-points): 41 s on 16 vCPUs (Intel Xeon).", "HSE06 DFPT permittivity and Born charges with their ground state (12 atoms, 36 k-points, further k-points of its own for the field's response): 3.8 min on 32 vCPUs (Intel Xeon).", "Together these used 2.2 vCPU-hours."]}}